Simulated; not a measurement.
{"formula": "AgZn2AlSe4", "space_group": "I-42m", "property": "infrared spectrum", "method": {"name": "r²SCAN, from the harmonic vibrations at Γ and the Born charges", "program": "dft", "known_error": "In our tests of r²SCAN on 200 measured infrared and Raman lines of 41 crystals, half of the frequencies were within 1.6% and nine in ten within 7%, soft ones worst, but no intensity was compared with a measurement."}, "notes": ["By symmetry, the optical modes are 2A1 + 2B1, seen in Raman spectra alone; 4B2 + 6E, seen in both Raman and infrared spectra; and A2, seen in neither.", "The lines are at their harmonic, transverse frequencies. Stability away from Γ wasn't calculated. Only some are described one by one, mostly the strongest. Intensities are areas, averaged over directions and for a mole of the formula as it's written. A relative one has the largest as 100. Brackets give the direction of the field that is absorbed. Only the main shares of the kinetic energy are given. A line with no motion named may still stretch bonds.", "The remaining notes are on the crystal's structure and ground state.", "r²SCAN puts Cu's and Ag's filled d levels too high, so such a compound's gap is typically 0.6 to 1.1 eV too narrow, and can close."], "values": {"infrared_active_lines": 10, "strongest_line_cm-1": 348, "its_intensity_km_per_mol": 598, "total_intensity_km_per_mol": 1737, "highest_polar_longitudinal_frequency_cm-1": 384, "lines": [{"frequency_cm-1": 46, "symmetry": "E (⊥ c)", "relative_intensity": 0, "raman_active": true, "kinetic_energy": "Ag 45%, Se 32%, Zn 23%"}, {"frequency_cm-1": 102, "symmetry": "E (⊥ c)", "relative_intensity": 4, "raman_active": true, "kinetic_energy": "Se 46%, Zn 43%"}, {"frequency_cm-1": 146, "symmetry": "E (⊥ c)", "relative_intensity": 19, "raman_active": true, "kinetic_energy": "Se 42%, Ag 34%, Zn 22%"}, {"frequency_cm-1": 172, "symmetry": "B2 (∥ c)", "relative_intensity": 11, "raman_active": true, "kinetic_energy": "Se 79%, Ag 16%"}, {"frequency_cm-1": 192, "symmetry": "B2 (∥ c)", "relative_intensity": 32, "raman_active": true, "kinetic_energy": "Zn 70%, Se 28%", "motion": "stretches Zn–Se"}, {"frequency_cm-1": 194, "symmetry": "E (⊥ c)", "relative_intensity": 3, "raman_active": true, "kinetic_energy": "Zn 50%, Se 48%", "motion": "stretches Zn–Se"}, {"frequency_cm-1": 204, "symmetry": "E (⊥ c)", "relative_intensity": 62, "raman_active": true, "kinetic_energy": "Se 60%, Zn 39%", "motion": "stretches Zn–Se"}, {"frequency_cm-1": 348, "symmetry": "E (⊥ c)", "relative_intensity": 100, "raman_active": true, "kinetic_energy": "Al 82%, Se 18%", "motion": "stretches Al–Se"}, {"frequency_cm-1": 361, "symmetry": "B2 (∥ c)", "relative_intensity": 60, "raman_active": true, "kinetic_energy": "Al 83%, Se 16%", "motion": "stretches Al–Se"}], "all_absorbing_lines_cm-1": [46, 66, 102, 146, 172, 192, 194, 204, 348, 361], "their_relative_intensities": [0, 0, 4, 19, 11, 32, 3, 62, 100, 60]}, "structure": {"cell": {"a": 5.814, "c": 11.204}, "sites": [["Ag", "2a", 0, 0, 0], ["Zn", "4d", 0, 0.5, 0.25], ["Al", "2b", 0, 0, 0.5], ["Se", "8i", 0.2328, 0.2328, 0.3714]], "relaxed_in": "r²SCAN", "starting_structure": "a calculated one, made by putting other elements into a structure from the Materials Project or the Crystallography Open Database and relaxing it with the learned potential PET-OMat"}, "ground_state": {"method": "r²SCAN", "program": "dft", "energy_above_hull_meV_per_atom": 10, "magnetic_order": "none"}, "notes_on_the_results": {"notes": ["The Born charges, as means over directions and each element's atoms, are 1.05 for Ag, 2.14 for Zn, 2.52 for Al and −1.97 for Se."]}, "run_times": {"this_property": ["r²SCAN DFPT Γ-point phonons, permittivity and Born charges with their ground state (8 atoms, 75 k-points, 672-point k-mesh for the field's response in a reduced basis): 12 min on 16 vCPUs (AMD EPYC)."]}}